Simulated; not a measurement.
{"formula": "Sc6C2NSe3", "space_group": "C2/m", "property": "optical response and colour of a metal", "method": {"name": "r²SCAN", "program": "dft", "known_error": "In our tests on 21 metals, its reflectance near 633 nm missed the measured one by 4 percentage points in the median, but by 19 to 28 in copper, TiN and AuAl₂, and in an earlier test by 38 in VN."}, "notes": ["The spectrum is that of independent particles, without local fields or spin–orbit coupling. The free electrons' damping isn't calculated, but taken as 0.1 eV. The transitions between bands are smeared by 0.1 eV, and their lifetimes, which would smooth peaks and dips, are left out.", "A reflectance is a flat surface's at normal incidence, and the colour is that of its mirror reflection in daylight. They and ε are means over polarisations. The film is free-standing and has that mean ε, and the sunlight is AM1.5G. The sphere is far smaller than the wavelength, and a value for a range is a mean over photon energy. The dip is the lowest clear local minimum from 390 to 750 nm, and its place is only rough.", "The lowest plasmon is taken as the first energy at which ε₁ rises through zero with an ε₂ under 2, or under 5 if that zero is sharp. The strongest peak of energy loss can lie far higher."], "structure": {"cell": {"a": 6.031, "b": 10.444, "c": 6.408, "beta": 108.28}, "sites": [["Sc", "4i", 0.2678, 0, 0.8026], ["Sc", "8j", 0.2324, 0.1667, 0.1972], ["C", "4g", 0, 0.3333, 0], ["N", "2a", 0, 0, 0], ["Se", "2d", 0, 0.5, 0.5], ["Se", "4h", 0, 0.1668, 0.5]], "relaxed_in": "r²SCAN", "starting_structure": "a calculated one from the Alexandria database"}, "values": {"unscreened_plasma_energy_of_free_electrons_eV": 3.11, "least_unscreened_plasma_energy_over_polarisations_eV": 2.48, "polarisation_of_plasmon_and_onset": "in the direction in which the crystal conducts best", "lowest_plasmon_eV": 1.04, "interband_onset_eV": null, "width_of_clear_window_above_plasmon_eV": 0.59, "reflectance_percent": {"450 nm": 35, "550 nm": 37, "633 nm": 35, "650 nm": 35}, "permittivity_at_633_nm": {"ε1": 13, "ε2": 5.9}, "dip_in_reflectance": {"wavelength_nm": 400, "reflectance_percent": 30}, "interband_ε2": {"0.5 eV": 0.45, "0.75 eV": 0.11, "1 eV": 0.03, "1.25 eV": 0.01, "1.5 eV": 0.08, "2 eV": 6.3, "3 eV": 7.3, "5 eV": 9.4}, "colour_CIELAB": {"L*": 67, "a*": -2, "b*": 2, "C*": 3}, "sunlight_absorbed_by_an_opaque_piece_percent": 65, "daylight_through_a_10_nm_film_percent": 41, "width_of_hyperbolic_range_eV": 0.18, "absorption_of_a_small_sphere_in_water_um2_per_um3": {"400 to 700 nm": 10, "700 to 1350 nm": 4.3}, "mean_interband_ε2_from_800_to_2500_nm": 0.09}, "ground_state": {"method": "r²SCAN", "program": "dft", "energy_above_hull_meV_per_atom": 22, "magnetic_order": "none"}, "notes_on_the_results": {"notes": ["The free electrons' plasma energy is 3.11 eV (3.4 along a, 3.4 along b and 2.5 perpendicular to the ab plane). The plasmon is given for light polarised in the direction in which the crystal conducts best. With the transitions between bands, the lowest plasmon lies at 1.04 eV, where that polarisation's ε₁ rises through zero and ε₂, with the free electrons' part, is 1.0.", "Up to 8 eV, the mean ε₂ of the transitions between bands has local peaks of 10 at 2.6 eV and 9.9 at 5.6 eV. For light polarised in the direction in which the crystal conducts best, the ε₂ of the transitions between bands is already over 1 at 0.3 eV, the lowest energy that is looked at, so no onset is given. But it falls under 1 higher up. Counting only energies below 5 eV, it stays there longest from 0.37 eV, and that stretch ends at 1.63 eV. It stays under 1 from the plasmon up to 1.63 eV, which is a clear window of 0.59 eV.", "Between 0.5 and 5 eV, a small sphere of it in water absorbs with its most prominent peak at 0.92 eV, where its cross-section for each volume is 44 μm² per μm³ and ε is −3.5 + 1.5i for the polarisation that absorbs most. The sphere's plasmon needs ε₁ near −3.5 and a small ε₂.", "From 0.81 eV to 0.99 eV the crystal is hyperbolic: ε₁ is negative for one polarisation and positive for another, and in both larger in size than ε₂. The loss matters least at 0.87 eV, where ε is −5.3 + 1.8i along b and 2.8 + 0.97i perpendicular to the ab plane. Its lower end is set by the positive ε₁, and just beyond it ε is 1.2 + 1.2i perpendicular to the ab plane. Its upper end is set by the negative ε₁, and just beyond it ε is −1.1 + 1.2i along b."]}, "run_times": {"this_property": ["r²SCAN single point with independent-particle optics (12 atoms, 7×7×7 k-mesh, 154 bands, k·p interpolation between the k-points): 65 s on 16 vCPUs (AMD EPYC)."]}}